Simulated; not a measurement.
{"series": "Loss of H from AlHₙEt₃₋ₙ as a radical, in the gas", "what_changes": "the number of H ligands, n", "about": "These values are gathered from the members' own records, and the series may have further members that aren't given here. A pair of members is compared in the methods that have both. The methods disagree on it if two put it in opposite orders, each by more than any stated margin, and it's otherwise too close to tell if one is within that margin. Signs are counted likewise. A percentage is null where the mean size is within the margin. Agreement between methods doesn't show that they're right.", "quantities": [{"quantity": "the reaction's enthalpy at 298 K, in kJ/mol", "methods_and_checks": ["Single points, in Gaussian bases, on PBE0-D3(BJ) structures, with shared vibrational and spin–orbit terms. CCSD(T) is in a triple-zeta basis, with MP2's correction to quadruple zeta. A member may never have been made. The check that follows covers only the members that are marked as within it. On 36 measured main-group bond enthalpies (nearly all to H, halogens or alkyls, and none of them to Ga or In), ωB97M-V is off by a mean of 10 kJ/mol (3.1%), and passes the marks that were set beforehand."], "members": [{"member": "AlHEt2", "ωB97M-V": 361.1, "PBE0-D3(BJ)": 333.0, "r²SCAN-D4": 337.9, "ωB97M(2)": 356.4, "CCSD(T)": 355.1}, {"member": "AlH2Et", "ωB97M-V": 360.0, "PBE0-D3(BJ)": 332.6, "r²SCAN-D4": 337.0, "ωB97M(2)": 356.0, "CCSD(T)": 354.6}, {"member": "AlH3", "ωB97M-V": 359.7, "PBE0-D3(BJ)": 333.3, "r²SCAN-D4": 337.1, "ωB97M(2)": 356.1, "CCSD(T)": 354.6}], "agreement": {"margin": 4.0, "all methods": {"on_each_member's_sign": {"agree": 3, "disagree": 0}, "on_each_pair's_order": {"agree": 0, "disagree": 0, "too_close_to_tell": 3}}, "PBE0-D3(BJ) against ωB97M-V": {"on_each_member's_sign": {"agree": 3, "disagree": 0}, "on_each_pair's_order": {"agree": 0, "disagree": 0, "too_close_to_tell": 3}, "mean_difference": -27.3, "mean_absolute_difference_as_percent_of_the_mean_size": 7.6, "mean_absolute_difference_in_changes_between_members_as_percent_of_their_mean_size": null}, "r²SCAN-D4 against ωB97M-V": {"on_each_member's_sign": {"agree": 3, "disagree": 0}, "on_each_pair's_order": {"agree": 0, "disagree": 0, "too_close_to_tell": 3}, "mean_difference": -22.9, "mean_absolute_difference_as_percent_of_the_mean_size": 6.4, "mean_absolute_difference_in_changes_between_members_as_percent_of_their_mean_size": null}, "ωB97M(2) against ωB97M-V": {"on_each_member's_sign": {"agree": 3, "disagree": 0}, "on_each_pair's_order": {"agree": 0, "disagree": 0, "too_close_to_tell": 3}, "mean_difference": -4.1, "mean_absolute_difference_as_percent_of_the_mean_size": 1.1, "mean_absolute_difference_in_changes_between_members_as_percent_of_their_mean_size": null}, "CCSD(T) against ωB97M-V": {"on_each_member's_sign": {"agree": 3, "disagree": 0}, "on_each_pair's_order": {"agree": 0, "disagree": 0, "too_close_to_tell": 3}, "mean_difference": -5.5, "mean_absolute_difference_as_percent_of_the_mean_size": 1.5, "mean_absolute_difference_in_changes_between_members_as_percent_of_their_mean_size": null}}}, {"quantity": "the length of the bond that breaks, in Å", "methods_and_checks": ["Relaxed in PBE0-D3(BJ), in the DFT code. On 33 measured gas-phase bond lengths, PBE0-D3(BJ) is off by a mean of 0.009 Å (0.5%), and passes the marks that were set beforehand."], "members": [{"member": "AlHEt2", "PBE0-D3(BJ)": 1.596}, {"member": "AlH2Et", "PBE0-D3(BJ)": 1.591}, {"member": "AlH3", "PBE0-D3(BJ)": 1.584}]}]}